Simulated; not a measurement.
{"material": "amorphous SiO₂/largely crystalline HfO₂ with an oxide layer of 50% Mo and 50% Pr", "family": "dipole layers between amorphous silica and largely crystalline hafnia", "design": {"dopant": "Pr", "codopant": "Mo", "share": 50}, "added_cations_1e14_per_cm2": {"Mo": 3.63, "Pr": 3.63}, "method": "Learned potentials made this structure. NEP89 quenched the two films, and PET-MAD relaxed them, and then, with every mass set to 25 u, melted the middle of the stack at 5000 K, held it at 3200 K for 4.5 ps, cooled it to 1400 K in 9 ps and then to 100 K, and relaxed it. r²SCAN in our DFT code at 500 eV (PAW, Γ point, dipole correction) then relaxed it for up to 12 steps, towards 0.12 eV/Å. Atoms tagged 0 stayed where the potentials put them, and those tagged 2 moved as one body. The undoped stacks' and crystalline oxides' values were calculated beforehand in our DFT code, with the same PAW files. A threshold shift is the vacuum step of a blank, which is the same stack with a layer of HfO₂, less this stack's. The learned potential is poor for open 4f shells, so it melted La in place of Pr, and only the DFT relaxation tells the two apart. There Pr is trivalent, with its 4f electrons held in the core, so their levels are left out of the gap.", "check_against_measurements": "This method missed its check: for six elements, differences between mean shifts were 0.32 V off, where 0.25 was allowed and predicting no change gives 0.44. That supports a large change's direction, and not its size. The other quantities are unchecked. No measured shift was compared for Mo. No measured shift was compared for Pr.", "limits": "There is no silicon channel, gate metal or fixed charge, and the layer was put at the interface by hand. The potentials have no explicit long-range electrostatics. PET-MAD's energies favour large dipoles more than r²SCAN's do, so it probably exaggerates differences between layers. The slab's free faces can set its gap. The melt's height is fixed by an assumed volume for each oxide, which the added thickness mostly repeats.", "note": "This is one small glass. Its step scatters from glass to glass by 0.6 to 1.2 V, depending on the layer, so only the mean of many is a prediction. A state's shares are as our DFT code divides it among the atoms, and another division would give other shares.", "caution": "Some of these results are doubtful; see the notes after them.", "zero_of_the_shifts": "The blank only adds HfO₂ to HfO₂, which should shift nothing, yet its vacuum step lies 0.26 ± 0.05 V from that of the stack with no layer, for an unknown cause. So the zero of these shifts is unsure by about that much, and those from the blank were mostly more negative than the measured ones.", "threshold_shift_of_all_cells_V": {"mean": -0.447, "standard_error": 0.077, "cells": 127, "mean_from_the_stack_with_no_layer": -0.185}, "r2SCAN": {"vacuum_step_hafnia_less_silica_eV": -0.726, "slab_gap_eV": 2.096, "highest_filled_state_shares": {"Si": 0.0, "O": 0.95, "Hf": 0.05, "Mo": 0.0, "Pr": 0.0}, "lowest_empty_state_shares": {"Si": 0.0, "O": 0.36, "Hf": 0.04, "Mo": 0.59, "Pr": 0.0}, "threshold_shift_V": -1.249, "largest_force_left_eV_per_angstrom": 0.101, "dopants": {"Mo": {"effective_coordination_number": 4.44, "oxygen_bond_angstrom": 1.822, "share_of_its_oxygens_on_Si": 0.16, "share_of_its_oxygens_on_Hf": 0.53}, "Pr": {"effective_coordination_number": 5.69, "oxygen_bond_angstrom": 2.444, "share_of_its_oxygens_on_Si": 0.19, "share_of_its_oxygens_on_Hf": 0.57}}, "Si_O_Si_bridges": 44, "oxygens_on_one_Si": 8, "O_O_bonds": 0}, "structure_from_the_learned_potentials": {"cell_angstrom": [10.5, 10.5, 30.0], "elements": "Si Si O O O Si O Si Si O O Si O O Si O O O O O O Si O O Si Si Si Si O O O Si O O O O Si O Si O O O O O Si O O O Si O O Si O Si O O Si O O O Si O Si O O O O O Si O Si O O O O Hf O Hf O Hf O O Hf O Hf Hf O O Hf O O O Hf O Hf O Hf O O O Hf O Hf O Hf Hf O Hf O O O O O O O O O O O O Hf O O O O Hf Hf O O Hf O O O Hf Hf Hf O Hf O O Hf O O O O Mo O O Pr O O Pr O O O O O O O Mo O O Pr O Mo O O Mo O Pr", "tags": "01101100010001111011011010111101100111011111110010010011101000001100010021211111222212222112121221111122111221211121212122121212122221222111221111111111111111111111111111", "positions_angstrom": [[5.265, 9.789, 6.096], [7.568, 5.752, 9.147], [9.755, 8.74, 12.142], [4.364, 3.748, 6.501], [8.631, 5.234, 10.269], [0.917, 5.767, 14.413], [2.082, 4.79, 7.152], [4.171, 7.804, 8.11], [0.012, 1.104, 6.823], [3.308, 9.509, 11.813], [4.382, 6.175, 7.829], [0.307, 8.926, 5.832], [2.952, 1.602, 7.306], [8.014, 2.109, 12.347], [8.983, 9.342, 10.849], [10.242, 6.683, 13.737], [4.517, 3.532, 13.227], [5.263, 8.869, 7.474], [8.397, 8.55, 14.393], [9.25, 0.428, 10.701], [6.665, 4.502, 8.622], [3.828, 8.068, 11.29], [1.799, 2.931, 9.041], [0.81, 10.486, 5.935], [8.701, 1.936, 10.891], [8.231, 9.89, 6.068], [2.133, 5.382, 11.709], [6.785, 7.624, 11.367], [3.126, 4.23, 11.163], [1.545, 1.034, 12.194], [0.596, 0.721, 8.321], [9.096, 7.708, 13.231], [9.921, 3.033, 10.894], [3.448, 6.298, 5.46], [4.139, 8.991, 5.17], [7.372, 9.109, 11.042], [2.815, 0.52, 11.388], [7.648, 2.286, 9.722], [2.056, 1.378, 8.639], [2.828, 6.849, 11.688], [9.417, 8.4, 9.606], [0.168, 4.45, 15.134], [6.632, 6.776, 9.998], [7.705, 1.611, 18.868], [10.072, 4.513, 10.203], [4.014, 1.624, 11.552], [1.498, 8.148, 5.04], [10.365, 4.466, 8.628], [7.588, 1.452, 13.764], [6.758, 9.815, 5.41], [2.825, 8.132, 7.251], [6.309, 3.148, 9.428], [8.307, 6.558, 7.921], [2.994, 7.885, 5.644], [4.021, 8.069, 9.686], [2.687, 0.442, 9.762], [4.278, 3.202, 11.661], [8.932, 0.849, 6.46], [1.699, 4.946, 13.212], [9.318, 9.075, 5.142], [3.603, 5.219, 6.721], [0.397, 2.699, 6.713], [4.455, 2.186, 7.108], [5.073, 0.924, 6.271], [5.62, 3.541, 10.834], [0.75, 5.384, 10.872], [5.297, 2.321, 8.507], [10.45, 8.149, 7.25], [1.056, 3.74, 7.821], [5.295, 7.81, 12.021], [9.045, 8.014, 8.079], [8.076, 9.159, 7.502], [2.039, 5.643, 24.9], [3.382, 2.108, 19.127], [9.035, 5.643, 24.896], [7.322, 5.763, 20.747], [0.547, 9.894, 19.23], [3.93, 5.609, 20.734], [10.365, 4.702, 19.086], [9.192, 8.37, 19.717], [9.028, 2.834, 24.956], [2.034, 0.392, 24.906], [0.286, 1.684, 24.534], [0.29, 0.431, 22.95], [7.261, 0.577, 20.719], [9.041, 9.522, 23.436], [9.04, 0.394, 24.908], [0.285, 3.157, 23.148], [3.787, 6.933, 24.532], [1.686, 4.041, 17.334], [3.583, 9.921, 19.433], [5.536, 8.083, 24.959], [6.469, 9.032, 14.697], [5.532, 0.392, 24.892], [0.21, 5.674, 20.846], [7.295, 0.426, 22.95], [2.038, 4.27, 23.428], [5.567, 1.718, 20.634], [2.057, 4.882, 21.198], [9.02, 1.755, 21.05], [5.159, 8.581, 19.936], [5.475, 9.891, 21.395], [9.032, 4.268, 23.43], [7.273, 5.679, 22.95], [8.992, 3.133, 19.552], [3.648, 0.932, 20.867], [9.086, 9.739, 21.197], [5.53, 4.273, 23.432], [2.039, 2.835, 24.957], [5.636, 6.936, 20.907], [2.037, 8.085, 24.958], [2.861, 0.368, 17.022], [1.948, 9.77, 21.3], [9.022, 6.903, 21.14], [7.291, 8.403, 23.147], [7.046, 9.438, 19.448], [5.532, 5.641, 24.91], [0.215, 1.918, 19.01], [3.775, 0.424, 22.945], [1.591, 10.057, 14.63], [5.538, 9.514, 23.429], [5.529, 2.833, 24.957], [0.618, 7.443, 19.858], [3.788, 8.399, 23.139], [6.966, 9.92, 16.347], [3.782, 1.684, 24.526], [1.831, 2.099, 17.853], [3.784, 3.147, 23.131], [5.512, 4.451, 21.256], [7.286, 6.932, 24.534], [0.29, 8.403, 23.137], [0.291, 5.68, 22.945], [7.279, 3.153, 23.137], [0.366, 0.748, 20.897], [0.29, 6.937, 24.528], [2.038, 9.521, 23.43], [3.791, 5.676, 22.948], [7.121, 8.151, 17.474], [6.76, 2.65, 14.624], [1.93, 1.858, 21.257], [7.282, 1.686, 24.528], [9.042, 8.083, 24.96], [4.205, 5.225, 18.787], [7.397, 4.339, 19.329], [4.315, 9.21, 15.049], [10.397, 4.613, 17.069], [5.179, 8.085, 18.025], [9.09, 4.394, 21.285], [0.619, 2.048, 13.981], [6.3, 7.334, 15.829], [7.717, 6.986, 19.04], [9.057, 0.63, 16.984], [3.22, 7.53, 20.252], [9.861, 6.216, 16.97], [9.086, 3.419, 17.252], [6.554, 0.254, 13.616], [1.982, 6.44, 15.377], [2.287, 8.259, 17.768], [0.676, 1.627, 16.23], [2.02, 8.743, 19.404], [7.812, 6.966, 12.453], [3.458, 1.627, 14.542], [3.898, 6.606, 16.719], [8.941, 1.221, 14.605], [3.095, 0.01, 15.314], [4.754, 2.334, 16.55], [9.032, 8.927, 17.755], [5.031, 3.084, 14.983], [5.028, 4.713, 15.538], [5.48, 3.146, 18.793]]}, "structure_after_r2SCAN": {"cell_angstrom": [10.5, 10.5, 30.0], "elements": "Si Si O O O Si O Si Si O O Si O O Si O O O O O O Si O O Si Si Si Si O O O Si O O O O Si O Si O O O O O Si O O O Si O O Si O Si O O Si O O O Si O Si O O O O O Si O Si O O O O Hf O Hf O Hf O O Hf O Hf Hf O O Hf O O O Hf O Hf O Hf O O O Hf O Hf O Hf Hf O Hf O O O O O O O O O O O O Hf O O O O Hf Hf O O Hf O O O Hf Hf Hf O Hf O O Hf O O O O Mo O O Pr O O Pr O O O O O O O Mo O O Pr O Mo O O Mo O Pr", "tags": "01101100010001111011011010111101100111011111110010010011101000001100010021211111222212222112121221111122111221211121212122121212122221222111221111111111111111111111111111", "positions_angstrom": [[5.265, 9.789, 6.096], [7.563, 5.756, 9.149], [9.687, 8.724, 12.174], [4.364, 3.748, 6.501], [8.627, 5.235, 10.265], [0.804, 5.8, 14.507], [2.082, 4.79, 7.152], [4.171, 7.804, 8.11], [0.012, 1.104, 6.823], [3.234, 9.51, 11.811], [4.382, 6.175, 7.829], [0.307, 8.926, 5.832], [2.952, 1.602, 7.306], [8.138, 2.099, 12.429], [8.943, 9.325, 10.863], [10.107, 6.713, 13.858], [4.629, 3.585, 13.324], [5.263, 8.869, 7.474], [8.204, 8.586, 14.351], [9.217, 0.409, 10.688], [6.665, 4.502, 8.622], [3.771, 8.077, 11.288], [1.804, 2.936, 9.03], [0.81, 10.486, 5.935], [8.701, 1.923, 10.922], [8.231, 9.89, 6.068], [2.082, 5.382, 11.784], [6.736, 7.614, 11.368], [3.078, 4.194, 11.332], [1.514, 1.082, 12.274], [0.596, 0.721, 8.321], [8.981, 7.713, 13.259], [9.917, 3.014, 10.853], [3.448, 6.298, 5.46], [4.139, 8.991, 5.17], [7.331, 9.099, 11.049], [2.774, 0.557, 11.461], [7.595, 2.284, 9.804], [2.056, 1.378, 8.639], [2.79, 6.843, 11.7], [9.392, 8.391, 9.614], [0.082, 4.465, 15.224], [6.61, 6.774, 9.987], [7.502, 1.636, 18.935], [10.063, 4.503, 10.201], [4.004, 1.622, 11.711], [1.498, 8.148, 5.04], [10.365, 4.466, 8.628], [7.579, 1.606, 13.872], [6.758, 9.815, 5.41], [2.825, 8.132, 7.251], [6.279, 3.162, 9.454], [8.307, 6.558, 7.921], [2.994, 7.885, 5.644], [3.978, 8.073, 9.679], [2.682, 0.522, 9.823], [4.283, 3.204, 11.781], [8.932, 0.849, 6.46], [1.578, 5.006, 13.281], [9.318, 9.075, 5.142], [3.603, 5.219, 6.721], [0.397, 2.699, 6.713], [4.455, 2.186, 7.108], [5.073, 0.924, 6.271], [5.551, 3.554, 10.84], [0.734, 5.361, 10.892], [5.297, 2.321, 8.507], [10.45, 8.149, 7.25], [1.056, 3.74, 7.821], [5.241, 7.812, 11.998], [9.045, 8.014, 8.079], [8.076, 9.159, 7.502], [1.787, 5.703, 25.004], [3.254, 2.202, 19.188], [8.783, 5.702, 25.001], [7.067, 5.794, 20.85], [0.316, 9.916, 19.301], [3.703, 5.628, 20.825], [10.138, 4.708, 19.197], [8.969, 8.382, 19.828], [8.776, 2.893, 25.06], [1.782, 0.452, 25.01], [0.034, 1.744, 24.638], [0.038, 0.49, 23.055], [7.04, 0.624, 20.809], [8.789, 9.582, 23.541], [8.788, 0.454, 25.012], [0.033, 3.217, 23.252], [3.535, 6.992, 24.637], [1.5, 4.098, 17.516], [3.335, 9.989, 19.59], [5.284, 8.142, 25.064], [6.352, 9.192, 14.794], [5.28, 0.452, 24.997], [-0.031, 5.71, 20.952], [7.042, 0.485, 23.054], [1.786, 4.33, 23.533], [5.394, 1.821, 20.672], [1.816, 4.925, 21.303], [8.771, 1.804, 21.163], [4.903, 8.627, 20.065], [5.218, 9.993, 21.488], [8.78, 4.328, 23.535], [7.021, 5.739, 23.054], [8.747, 3.184, 19.663], [3.509, 1.031, 20.956], [8.845, 9.78, 21.286], [5.278, 4.332, 23.537], [1.787, 2.894, 25.061], [5.399, 6.986, 21.016], [1.785, 8.145, 25.062], [2.742, 0.497, 17.216], [1.628, 9.731, 21.421], [8.769, 6.936, 21.25], [7.039, 8.463, 23.252], [6.783, 9.482, 19.553], [5.28, 5.7, 25.015], [-0.077, 1.908, 19.114], [3.523, 0.483, 23.049], [1.571, 10.317, 14.77], [5.286, 9.574, 23.533], [5.277, 2.892, 25.061], [0.382, 7.459, 19.961], [3.536, 8.459, 23.244], [6.888, 9.998, 16.447], [3.53, 1.743, 24.63], [1.59, 2.164, 18.062], [3.532, 3.207, 23.236], [5.276, 4.508, 21.381], [7.034, 6.992, 24.638], [0.038, 8.463, 23.242], [0.039, 5.74, 23.05], [7.027, 3.212, 23.242], [0.112, 0.753, 21.001], [0.038, 6.996, 24.632], [1.786, 9.58, 23.535], [3.539, 5.736, 23.053], [6.886, 8.249, 17.603], [6.822, 2.915, 14.597], [1.709, 1.847, 21.244], [7.03, 1.746, 24.633], [8.79, 8.142, 25.064], [4.042, 5.247, 18.875], [7.137, 4.358, 19.433], [4.248, 9.556, 15.104], [10.212, 4.616, 17.162], [4.939, 8.146, 18.154], [8.84, 4.439, 21.387], [0.543, 2.104, 14.112], [6.049, 7.488, 15.913], [7.486, 7.016, 19.129], [8.92, 0.707, 17.146], [2.986, 7.555, 20.392], [9.734, 6.233, 17.065], [8.857, 3.463, 17.322], [6.466, 0.468, 13.767], [1.877, 6.467, 15.46], [2.127, 8.249, 17.94], [0.554, 1.73, 16.404], [1.789, 8.79, 19.552], [7.764, 6.931, 12.431], [3.252, 2.017, 14.784], [3.736, 6.585, 16.886], [8.883, 1.304, 14.767], [3.039, 0.307, 15.501], [5.143, 1.884, 16.435], [8.816, 8.969, 17.89], [5.047, 3.032, 15.088], [4.811, 4.484, 16.007], [5.316, 3.133, 18.712]]}, "notes_on_the_results": {"known_limit": "Where our DFT code holds a lanthanide's 4f shell in the core, it uses pslibrary's PAW files with an added f projector. That projector was set by agreement with VASP, so a repeat in VASP isn't wholly independent. "}, "run_times": ["melt and quench of 2 cells with the learned potential PET-MAD, 64 runs (170 atoms): 4,188 to 8,327 s each on 4 vCPUs (AMD EPYC).", "r²SCAN relaxation in our DFT code, 128 runs (170 atoms): 178 to 1,289 s each on 16 vCPUs (AMD EPYC, Intel Xeon).", "HSE06 single point in our DFT code, 4 runs (170 atoms): 519 to 1,327 s each on 16 vCPUs (AMD EPYC, Intel Xeon)."]}